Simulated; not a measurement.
{"formula": "BaAg2SiSe3S", "space_group": "P1", "property": "effective masses", "method": {"name": "r²SCAN+rVV10 without spin–orbit coupling or phonons, as the bare bands' conductivity masses, averaged over each edge's carriers at 300 K", "program": "The DFT code and BoltzTraP2 26.3.1", "known_error": "In our tests against HSE06 with spin–orbit coupling, r²SCAN's mean masses were 8% off for the electrons of 12 semiconductors and 13% off for the holes of nine, which were mostly too light."}, "notes": ["A carrier's mass is the harmonic mean over directions.", "The distance to the next band is the least at one k-point, among the states within 0.1 eV of the edge.", "Coordinates of k are in the reciprocal axes of the conventional cell.", "The remaining notes are on the crystal's structure and ground state.", "r²SCAN+rVV10 puts Cu's and Ag's filled d levels too high, so such a compound's gap is typically 0.6 to 1.1 eV too narrow, and can close."], "structure": {"cell": {"a": 6.339, "b": 6.43, "c": 6.42, "alpha": 112.78, "beta": 114.26, "gamma": 101.07}, "sites": [["Ag", "1a", 0, 0, 0], ["Ag", "1a", 0.3669, 0.3692, 0.9712], ["Ba", "1a", 0.1791, 0.6934, 0.476], ["Si", "1a", 0.6983, 0.1868, 0.4789], ["Se", "1a", 0.3526, 0.8413, 0.1019], ["Se", "1a", 0.6511, 0.5294, 0.4799], ["Se", "1a", 0.7193, 0.2191, 0.8541], ["S", "1a", 0.0312, 0.1668, 0.4844]], "relaxed_in": "r²SCAN+rVV10", "starting_structure": "a calculated one from the Open Quantum Materials Database"}, "values": {"electron_mass_mₑ": 0.24, "electron_masses_by_direction_mₑ": {"at 3° from [101]": 0.17, "at 3° from [011]": 0.25, "at 5° from [110]": 0.39}, "electron_density_of_states_mass_mₑ": 0.25, "effective_density_of_conduction_states_at_300_K_per_cm3": 3.1e+18, "conduction_bottom_at": "Γ", "distance_to_the_next_conduction_band_eV": 1.44, "hole_mass_mₑ": 0.4, "hole_masses_by_direction_mₑ": {"at 15° from [101]": 0.32, "at 21° from [011]": 0.37, "at 15° from [110]": 0.61}, "hole_density_of_states_mass_mₑ": 0.4, "effective_density_of_valence_states_at_300_K_per_cm3": 6.4e+18, "valence_top_at": "zone-boundary point k = (0.5, 0.5, −0.5)", "distance_to_the_next_valence_band_eV": 1.5}, "ground_state": {"method": "r²SCAN+rVV10", "program": "dft", "energy_above_hull_meV_per_atom": 8, "magnetic_order": "none"}, "run_times": {"this_property": ["r²SCAN+rVV10 single point with band energies, 5 runs (8 atoms, 5×5×5 k-mesh): from 15 s (bands at 148 k-points) to 20 s (bands at 320 k-points) on 16 vCPUs (AMD EPYC), summing to 91 s.", "BoltzTraP2, band interpolation and Boltzmann transport (8 atoms, 2 bands, 610 irreducible k-points): 10 s on 4 vCPUs (AMD EPYC).", "Together these used 25 vCPU-minutes."]}}